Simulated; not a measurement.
{"formula": "CaPd2Sn2", "space_group": "P4/nmm", "property": "optical response and colour of a metal", "method": {"name": "r²SCAN", "program": "dft", "known_error": "In our tests on 21 metals, its reflectance near 633 nm missed the measured one by 4 percentage points in the median, but by 19 to 28 in copper, TiN and AuAl₂, and in an earlier test by 38 in VN."}, "notes": ["The spectrum is that of independent particles, without local fields or spin–orbit coupling. The free electrons' damping isn't calculated, but taken as 0.1 eV. The transitions between bands are smeared by 0.1 eV, and their lifetimes, which would smooth peaks and dips, are left out.", "A reflectance is a flat surface's at normal incidence, and the colour is that of its mirror reflection in daylight. They and ε are means over polarisations. The film is free-standing and has that mean ε, and the sunlight is AM1.5G. The sphere is far smaller than the wavelength, and a value for a range is a mean over photon energy. The dip is the lowest clear local minimum from 390 to 750 nm, and its place is only rough.", "The lowest plasmon is taken as the first energy at which ε₁ rises through zero with an ε₂ under 2, or under 5 if that zero is sharp. The strongest peak of energy loss can lie far higher. Over 8 eV ε₁ often grazes zero, so the plasmon can be many eV wide, and another zero could have counted. Its energy hasn't been tested against measurement."], "caution": "The crystal's structure or ground state is in some doubt; see the notes after the results.", "values": {"unscreened_plasma_energy_of_free_electrons_eV": 5.26, "least_unscreened_plasma_energy_over_polarisations_eV": 3.63, "polarisation_of_plasmon_and_onset": "across c", "lowest_plasmon_eV": 12.1, "interband_onset_eV": null, "reflectance_percent": {"450 nm": 46, "550 nm": 67, "633 nm": 74, "650 nm": 74}, "permittivity_at_633_nm": {"ε1": -12, "ε2": 9.4}, "dip_in_reflectance": {"wavelength_nm": 400, "reflectance_percent": 28}, "interband_ε2": {"0.5 eV": 50, "0.75 eV": 59, "1 eV": 33, "1.25 eV": 28, "1.5 eV": 19, "2 eV": 8.4, "3 eV": 4.2, "5 eV": 6.9}, "plasmonic_quality_−ε1/ε2_at_633_nm": 1.3, "colour_CIELAB": {"L*": 86, "a*": -2, "b*": 19, "C*": 19}, "sunlight_absorbed_by_an_opaque_piece_percent": 31, "daylight_through_a_10_nm_film_percent": 46, "width_of_hyperbolic_range_eV": 0.0, "absorption_of_a_small_sphere_in_water_um2_per_um3": {"400 to 700 nm": 37, "700 to 1350 nm": 3.9}, "mean_interband_ε2_from_800_to_2500_nm": 39}, "structure": {"origin_choice": 2, "cell": {"a": 4.519, "c": 10.914}, "sites": [["Ca", "2c", 0.25, 0.25, 0.2436], ["Pd", "2a", 0.75, 0.25, 0], ["Pd", "2c", 0.25, 0.25, 0.6348], ["Sn", "2b", 0.75, 0.25, 0.5], ["Sn", "2c", 0.25, 0.25, 0.8739]], "relaxed_in": "r²SCAN", "starting_structure": "a calculated one from the Alexandria database"}, "ground_state": {"method": "r²SCAN", "program": "dft", "energy_above_hull_meV_per_atom": 11, "magnetic_order": "none"}, "notes_on_the_results": {"notes": ["The free electrons' plasma energy is 5.26 eV (5.9 across c and 3.6 along c). The plasmon is given for light polarised across c, where the crystal conducts best. That polarisation's ε₁ first rises through zero at 3.23 eV, but with an ε₂ of 5.1 that is too damped to count as a plasmon. The lowest zero that is sharp, or has little loss, is the plasmon at 12.10 eV. By axis, the lowest plasmons are: none under 8 eV (a zero at 3.23 eV is too damped) across c and 2.98 eV (a zero at 0.48 eV is too damped) along c.", "Up to 8 eV, the mean ε₂ of the transitions between bands has local peaks of 68 at 0.6 eV and 7.3 at 4.4 eV. For light polarised across c, the ε₂ of the transitions between bands is already over 1 at 0.3 eV, the lowest energy that is looked at, so no onset is given. A clear window, in which it stays under 1 just above the plasmon, is looked for only where the plasmon lies under 5 eV.", "At 633 nm, depending on the polarisation, it reflects 74% across c and 72% along c, a contrast of 3 points by the unrounded values.", "Between 0.5 and 5 eV, a small sphere of it in water absorbs with its most prominent peak at 2.71 eV, where its cross-section for each volume is 64 μm² per μm³ and ε is −3.3 + 3.7i for the polarisation that absorbs most. The sphere's plasmon needs ε₁ near −3.5 and a small ε₂.", "From 3.91 eV to 4.89 eV, ε₁ is negative for one polarisation and positive for another, and that is the widest of several such stretches. But to count as hyperbolic it has to be larger in size than ε₂ in both, and no such range is 0.05 eV wide. Within that stretch it comes nearest at 4.49 eV, where ε is 0.83 + 7.1i across c and −0.87 + 7.6i along c.", "The remaining notes are on the crystal's structure and ground state.", "The crystal's relaxation began in space group P2_1/m with 10 atoms in the primitive cell, and ended within 0.03 Å of the higher symmetry of space group P4/nmm.", "Learned potentials relaxed some other structures of this formula and put them higher, and DFT didn't calculate them, so one may still be lower."]}, "run_times": {"this_property": ["r²SCAN single point with independent-particle optics (10 atoms, 256 k-points, 128-point k-mesh for the optics, 171 bands, k·p interpolation between the k-points): 3.5 min on 4 vCPUs (AMD EPYC)."]}}